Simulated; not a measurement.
{"formula": "Gd3Ga5O12", "space_group": "Ia-3d", "property": "sound speeds, the Debye temperature, and rough estimates of the thermal conductivity", "method": {"name": "Christoffel's equation for sound, starting from the crystal as relaxed in RPBE", "program": "dft", "run_in": "RPBE", "by_quantity": ["Debye temperature, longitudinal speed of sound, transverse speed of sound: RPBE, from the elastic constants"], "in_general": "The elastic constants, from strained cells in the ground state's own method, give the speeds and the Debye temperature. Cahill's model gives the conductivity of a glass, and Slack's formula a rough one for the crystal, with no scattering calculated and the anharmonicity guessed from Poisson's ratio. In our test on 51 measured crystals, with r²SCAN's elastic constants, Slack's was typically off by a factor of 2.6, either way. The ground state's own program gives the stresses. Our own scripts fit the elastic constants to them, and apply the published formulas."}, "values": {"longitudinal_sound_speed_of_a_polycrystal_in_km/s": 5.92, "shear_sound_speed_of_a_polycrystal_in_km/s": 3.3, "Debye_mean_of_the_sound_speeds_in_km/s": 3.67, "highest_sound_speed_in_any_direction_in_km/s": 6.0, "lowest_sound_speed_in_any_direction_in_km/s": 3.15, "acoustic_impedance_of_a_polycrystal_in_MRayl": 39.5, "Debye_temperature_from_the_elastic_constants_in_K": 470, "least_lattice_thermal_conductivity_at_300_K_by_Cahill's_model_in_W/(m_K)": 1.1, "lattice_thermal_conductivity_at_300_K_by_Slack's_formula_in_W/(m_K)": 2.6}, "structure": {"cell": {"a": 12.629}, "sites": [["Gd", "24c", 0.125, 0, 0.25], ["Ga", "16a", 0, 0, 0], ["Ga", "24d", 0.375, 0, 0.25], ["O", "96h", 0.0275, 0.0535, 0.6501]], "relaxed_in": "RPBE", "starting_structure": "a measured one from the Crystallography Open Database"}, "notes_on_the_results": {"notes": ["Sound, from the elastic constants by the DFT code's RPBE: in a polycrystal 5.92 km/s lengthwise and 3.30 in shear, from a bulk modulus of 137 GPa, a shear modulus of 72.6 GPa and a density of 6.68 g/cm³. Its acoustic impedance is 39.5 MRayl.", "The three waves' speeds in km/s are 5.81, 3.40 and 3.40 along a. Over all directions they range from 3.15 to 6.00.", "Debye temperature: 470 K, from a mean speed of 3.67 km/s, which is over the single crystal's directions and weights the slowest waves most.", "Cahill's model gives 1.10 W/(m K) at 300 K for the conductivity that its lattice would have as a glass, which is roughly the least that it could have.", "Slack's formula gives 2.6 W/(m K) at 300 K, for 80 atoms in the primitive cell and a Grüneisen parameter of 1.63, which is only guessed from Poisson's ratio, 0.28. No scattering of phonons was calculated."]}, "run_times": {"this_calculation": ["RPBE relaxation in a fixed cell for the elastic constants, 5 runs (80 atoms, 3×3×3 k-mesh, spin-polarised): from 3.8 min (3 steps) to 34 min (6 steps) on 16 vCPUs, summing to 92 min."]}}